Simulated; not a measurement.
{"formula": "Rb5PuO4", "space_group": "P-1", "property": "relaxed structure and formation energy", "method": {"name": "r²SCAN+rVV10", "program": "dft", "known_error": "On compounds of Pa to Cm in our tests, with or without rVV10, it missed over 50 measured formation enthalpies by 0.07 to 0.08 eV per atom and 147 volumes by 2.2% on average."}, "notes": ["A learned potential took the relaxation's first steps, and DFT finished it. No distortion of lower symmetry was looked for, except any that an order of spins or orbitals brings, so the crystal may be unstable against one.", "The values with spin–orbit coupling rest on a further run, with no atom moved and the spins started along c. All the others leave it out. With Pa to Cm we haven't tested the coupling's effect on the formation energy against measurement, and it can differ much between functionals and between programs.", "The hull is built from a list of measured and predicted phases of these elements, in the same method. Most of those were relaxed by a learned potential and then loosely by DFT, which in a few left the potential's cell as it was.", "In our tests the cohesive energies of Th to Cm missed by up to 1 eV per atom.", "The density takes Pu's mass number as 244.", "A label such as Rb1 counts that element's sites, in the structure's order.", "The formation energy is relative to bcc Rb, distorted δ-Pu (not its usual form, antiferromagnetic in r²SCAN+rVV10, unlike the real metal) and O₂ molecules.", "Our list of phases has no other structure of this formula, so none was compared.", "A partly filled 5f shell has several states in r²SCAN, and a calculation can end in one that is up to 0.1 eV per atom above the lowest, with another gap and another ranking of the magnetic orders. An order of the 5f electrons can distort a crystal far more here than it really does: in our tests it strained a cubic one by 3.5%.", "The moments on plutonium are the spins alone, without the orbital moment, which opposes the spin and is usually as large or larger. The real moments on plutonium, and their order, may be quite different, or they may vanish.", "Plutonium has no stable isotope, so this crystal is radioactive.", "Its gap is called direct or indirect in the zone of the magnetic cell, which is twice as large as the crystal's primitive cell and folds its bands. r²SCAN puts the filled 5f levels of plutonium too high and the empty ones too low, so the real gap may be much wider than r²SCAN's, as it was by 1.5 to 2 eV in our tests of three dioxides.", "Its two gaps alone don't show whether spin–orbit coupling has inverted the bands.", "With spin–orbit coupling a gap in r²SCAN+rVV10 is usually too narrow, unless the bands are inverted, so it needn't be nearer the real one than the gap without.", "r²SCAN+rVV10 can choose the wrong magnetic order, or give one to a crystal that really has none."], "structure": {"cell": {"a": 3.691, "b": 7.633, "c": 10.235, "alpha": 90.14, "beta": 96.28, "gamma": 90}, "sites": [["Rb", "1a", 0, 0, 0], ["Rb", "2i", 0.416, 0.2686, 0.7231], ["Rb", "2i", 0.416, 0.7293, 0.723], ["Pu", "1c", 0, 0.5, 0], ["O", "2i", 0.063, 0.5008, 0.2085], ["O", "2i", 0.5, 0.3003, 0.0001]], "relaxed_in": "r²SCAN+rVV10", "before_relaxation": {"source": "a calculated one from the Alexandria database", "space_group": "C2/m", "cell": {"a": 21.913, "b": 3.685, "c": 8.093, "beta": 104.77}, "sites": [["Rb", "2a", 0, 0, 0], ["Rb", "4i", 0.3613, 0, 0.1846], ["Rb", "4i", 0.3634, 0, 0.6293], ["Pu", "2c", 0, 0, 0.5], ["O", "4i", 0.0959, 0, 0.5653], ["O", "4i", 0.4999, 0, 0.3171]]}}, "values": {"formation_energy_eV_per_atom": -1.819, "energy_above_hull_meV_per_atom": 40, "cohesive_energy_eV_per_atom": 3.74, "band_gap_eV": 0.25, "gap_is_direct": true, "least_direct_gap_eV": 0.25, "density_g_per_cm3": 4.26, "volume_Å3_per_atom": 28.66, "magnetic_order": "antiferromagnetic", "kind_of_order_is_decided_in_this_method": true, "net_moment_μB_per_formula_unit": 0.0, "formation_energy_with_spin_orbit_eV_per_atom": -1.831, "band_gap_with_spin_orbit_eV": 0.05, "dimensions_of_bonding": 2, "is_polar": false, "nearest_neighbours_Å": {"Pu–O": 2.12, "Rb–O": 2.64}, "neighbours": {"Rb1": "4 O at 2.94 Å [RbO₄ square, angles 78 to 102°]", "Rb2": "3 O (2 at 2.64 and 1 at 2.83 Å) [RbO₃, with angles of 71 and 89°]", "Rb3": "3 O (2 at 2.64 and 1 at 2.83 Å) [RbO₃, with angles of 71 and 89°]", "Pu": "6 O (2 at 2.12 and 4 at 2.39 Å, the nearest two 180° apart) [PuO₆ octahedron, uneven bonds, angles 79 to 101°]", "O1": "1 Pu at 2.12 Å and 4 Rb at 2.64 Å", "O2": "2 Pu at 2.39 Å (101° apart) and 4 Rb (2 at 2.83 and 2 at 2.94 Å)"}, "shortest_distances_of_other_pairs_Å": {"Rb–Rb": 3.52, "Pu–Pu": 3.69, "Rb–Pu": 3.8}, "lowest_mixture_of_other_formulas": [{"formula": "Rb6PuO6", "space_group": "R-3", "share_of_atoms": 0.433, "formation_energy_eV_per_atom": -1.962, "structure_is_by_analogy": true}, {"formula": "Rb2PuO3", "space_group": "C2/m", "share_of_atoms": 0.4, "formation_energy_eV_per_atom": -2.521, "structure_is_by_analogy": true}, {"formula": "Rb", "share_of_atoms": 0.167}], "energy_above_that_mixture_meV_per_atom": 40}, "notes_on_the_results": {"notes": ["The crystal's structure is within 0.1 Å of space group P2/m.", "The crystal's relaxation began in space group C2/m with 10 atoms in the primitive cell, and didn't keep that symmetry.", "Through its 6 O, Pu shares edges with 2 Pu. That count leaves out Rb.", "The strongest bonds, judged by their lengths, form layers, and the shortest contact between those is Rb–Rb at 4.67 Å."]}, "run_times": {"relaxation_and_ground_state": ["The learned potential PET-OMat, first guess at the structure, which DFT may not use (10 atoms): 11 s on 4 vCPUs (AMD EPYC).", "r²SCAN+rVV10 single point (10 atoms, 40 k-points, spin-polarised): 4.6 min on 4 vCPUs (Intel Xeon).", "r²SCAN+rVV10 single point, 21 runs (spin-polarised): from 21 s (10 atoms, 144 k-points, light settings) to 5.7 min (20 atoms, 60 k-points, light settings) on 16 vCPUs (Intel Xeon), summing to 37 min.", "r²SCAN+rVV10 relaxation, unconverged (10 atoms, 150 k-points, spin-polarised, 30 steps): 14 min on 16 vCPUs (Intel Xeon).", "r²SCAN+rVV10 relaxation, 5 runs (spin-polarised): from 84 s (10 atoms, 144 k-points, 4 steps) to 17 min (20 atoms, 40 k-points, 29 steps) on 16 vCPUs (Intel Xeon), summing to 39 min.", "r²SCAN+rVV10 single point with band energies, 3 runs (20 atoms, spin-polarised): from 59 s (24 k-points, bands at 12 k-points) to 4.2 min (72 k-points, bands at 147 k-points) on 16 vCPUs (Intel Xeon), summing to 6.3 min.", "r²SCAN+rVV10+SOC single point with band energies, 2 runs (20 atoms, 24 k-points): 7.2 min (bands at 12 k-points) and 57 min (with a search for the band edges over many further k-points) on 16 vCPUs (Intel Xeon).", "Together these used 43 vCPU-hours."]}}